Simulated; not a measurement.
{"formula": "Rb2CrSe3", "space_group": "Cmcm", "property": "orbital make-up of the electronic states", "method": {"name": "r²SCAN+rVV10, with Löwdin's projections of the states", "program": "our DFT code", "known_error": "In our tests on 61 crystals, our DFT code and VASP agreed within 0.05 eV on a centre and 1 point on a share nine times in ten, but another choice of orbitals often changes a share by 10 to 60% of itself, and typically moves a centre by 0.1 eV, or by 0.3 for an early metal's d and 0.7 for a metal's p."}, "notes": ["Our DFT code projects the states on free atoms' orbitals, made orthogonal by Löwdin's method, and our own script averages over energy, so counts and shares are approximate.", "A shell's centre is the mean energy of the middle 80% of its filled states, over all its element's atoms, and its marks are the means around their 10% and 90% points. Its count includes its share of the bonds, so a formally empty shell has one too.", "Energies are from the Fermi level, and states are counted down to −17 eV. A shell may have gaps between its marks, so its centre is a mean and needn't be a level. Weight in a distant band can pull a mark far out, and the centre too.", "Densities of states are of both spins, and are converged to about 5%, except beside narrow peaks and in dips. Those at the Fermi level are averaged over about 0.1 eV, so beside a steep edge they take in its tail.", "The empty d shell of Rb isn't projected on, though those of Ca, Sr and Ba are. So the other atoms' figures take in part of that weight, and can read up to about a fifth higher than they would beside one of those three.", "The rest of the states lies in shells that aren't named, such as most elements' outer s, or in no orbital, as between the atoms. Most metals' empty p shells aren't projected on, so their neighbours' counts and shares take in part of that weight.", "These states are calculated without spin–orbit coupling, which would split Rb 4p and Se 4p.", "The remaining notes are on the crystal's structure and ground state.", "Without a U, r²SCAN+rVV10 can turn an insulating sulfide or selenide with moments into a metal, as r²SCAN did GaV₄S₈ in our tests, though most such metals had no gap in HSE06 either.", "r²SCAN+rVV10 can give a metal moments that are too large, or that the real one lacks, and can choose the wrong order."], "caution": "The crystal's structure or ground state is in some doubt; see the notes after the results.", "structure": {"cell": {"a": 12.119, "b": 9.065, "c": 6.605}, "sites": [["Rb", "8g", 0.1514, 0.1659, 0.25], ["Cr", "4c", 0, 0.5791, 0.25], ["Se", "4c", 0, 0.8354, 0.25], ["Se", "8e", 0.3631, 0, 0]], "relaxed_in": "r²SCAN+rVV10", "starting_structure": "a calculated one from the Alexandria database"}, "values": {"filled_shells": {"Rb 4p": {"electrons_per_atom": 6.0, "centre_eV": -11.28, "lower_mark_eV": -11.7, "upper_mark_eV": -11.1}, "Cr 3d": {"electrons_per_atom": 4.8, "centre_eV": -2.44, "lower_mark_eV": -4.8, "upper_mark_eV": -0.7}, "Se 4p": {"electrons_per_atom": 4.8, "centre_eV": -2.37, "lower_mark_eV": -4.1, "upper_mark_eV": -0.8}}, "states_at_the_fermi_level_per_eV_per_atom": 0.39, "mean_states_per_eV_per_atom_in_ranges_from_the_fermi_level": {"−1.5 to 0 eV": 0.58, "−0.3 to 0 eV": 0.48, "0 to 0.3 eV": 0.42, "0 to 1.5 eV": 0.24}, "shares_at_the_fermi_level_percent": {"Se 4p": 57, "Cr 3d": 37, "the rest": 6}, "states_at_the_fermi_level_per_eV_per_atom_of_its_element": {"Cr 3d": 0.84, "Se 4p": 0.44}}, "ground_state": {"method": "r²SCAN+rVV10", "program": "our DFT code", "energy_above_hull_meV_per_atom": 76, "magnetic_order": "ferromagnetic"}, "notes_on_the_results": {"notes": ["Within 1.5 eV of the Fermi level the density of states, per eV and atom and averaged over about 0.1 eV, is highest (1.28) at −1.10 eV. It stays above half of that from −1.43 to −0.93 eV. Within 1.5 eV of the Fermi level it is lowest (0.036) at +0.55 eV.", "The remaining notes are on the crystal's structure and ground state.", "Another structure of this formula, one from Alexandria in space group C2/c, lies 13 meV per atom below the crystal."]}, "run_times": {"this_property": ["Our DFT code, r²SCAN+rVV10 single point with density of states (12 atoms, 150 k-points, 810-point k-mesh for the density of states, spin-polarised): 1.7 min on 16 vCPUs (Intel Xeon)."]}}